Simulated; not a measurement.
{"formula": "HgInAsSe", "space_group": "R3m", "property": "point defect", "of": {"defect": "Li on Hg's site"}, "method": {"name": "HSE06 supercell at one k-point, with the atoms held where r²SCAN+rVV10 left them after a search in PBEsol, and corrected for its size", "program": "VASP 6.6.1, with our DFT code for the band gap and the permittivities, and pydefect 0.10.1 for the correction", "known_error": "Only two deep acceptors' levels were checked, which were 0.06 and 0.13 eV deeper than measured; those tests had no host whose gap r²SCAN closes."}, "notes": ["Charges from +1 to −1 were calculated, in a supercell of 48 atoms whose images lie 11.4 Å apart. There, at one mean-value k-point, away from Γ, VASP relaxed ten defect structures with PBEsol, and then, with r²SCAN+rVV10, the best at each charge that the defect held. A relaxation stops, often at its first step in the second functional, once it is predicted to gain under 4 meV more in the first or 8 meV in the second, and that gain is counted. One that runs out of steps may have up to 50 meV left. The size correction (after Kumagai and Oba) uses a static permittivity of 16.0 to 18.5 by axis, from our DFT code's perturbation theory with r²SCAN. That functional gives this crystal next to no gap, so the permittivity is a rough one, from a coarse k-mesh that avoids the points of high symmetry.", "A shallow level's depth isn't the hybrid's own, since the model takes its mass and permittivity from the study in r²SCAN."], "caution": "Some of these results are doubtful; see the notes after them.", "structure": {"cell": {"a": 4.311, "c": 21.274}, "sites": [["Hg", "3a", 0, 0, 0], ["In", "3a", 0, 0, 0.4926], ["As", "3a", 0, 0, 0.1207], ["Se", "3a", 0, 0, 0.6159]], "relaxed_in": "r²SCAN+rVV10", "starting_structure": "a calculated one, made by putting other elements into a structure from the Materials Project or the Crystallography Open Database and relaxing it with the learned potential PET-OMat"}, "values": {"host_band_gap_eV": 0.2, "stable_charges": [0, -1], "transition_levels": [{"charges": "0/-1", "above_valence_band_eV": 0.02, "below_conduction_band_eV": 0.18, "kind": "shallow acceptor"}]}, "ground_state": {"method": "r²SCAN+rVV10", "program": "our DFT code", "energy_above_hull_meV_per_atom": 24, "magnetic_order": "none"}, "notes_on_the_results": {"notes": ["VASP then ran HSE06 on two of the defect's structures and on the perfect cell, with the atoms held. Those are the states that were stable in r²SCAN or might become so, and the hybrid hasn't tested any other charge. The valence-band top is the perfect cell's highest level, moved by r²SCAN's step from its k-point to the true top, and the gap of 0.2 eV is HSE06's by our DFT code. Spin–orbit coupling is left out, and may narrow that gap by up to a few tenths of an eV.", "As the Fermi level rises through the gap, the defect's charge goes from 0 to −1. (0/−1) is shallow: no deeper state of its hole was found, and a hydrogen-like model with a calculated band mass of 0.55 free-electron masses binds it by roughly 0.024 eV. No positive state was found to be stable in the gap.", "Counting from the valence-band top, the study from r²SCAN+rVV10's energies, in the same gap, has (0/−1) shallow, about 0.024 eV from the valence-band top by a hydrogen-like model.", "At a charge of −1, it has 3 Se at 2.54 Å and 1 As at 2.58 Å, where Hg had 1 As at 2.57 Å and 3 Se at 2.71 Å, and lies 0.3 Å off the site.", "In HSE06 some of the charge is in a band at a charge of 0, so that state is left out.", "These further numbers aren't settled. A state at a charge of 0 isn't counted, since some of the charge is in a band. If it is counted, then by HSE06's own states, at 0 and −1, (0/−1) lies 0.02 eV above the valence-band top. The energy of so spread a hole depends on the cell. At its one k-point, the perfect crystal's highest filled level lies 0.18 eV below the valence-band top, and the hole gains up to 0.10 eV by exchange with itself.", "With so narrow a gap in r²SCAN the bands are far from parabolic, so the band mass is rough, and so is a shallow level's depth. Only the nearest neighbours are listed, so longer bonds may be left out.", "In r²SCAN+rVV10 the crystal's bands meet or nearly do, so its step to the valence-band top is rough.", "The remaining notes are on the crystal's structure and ground state.", "The ground state's bands, in r²SCAN+rVV10, touch or overlap only slightly, and that functional can close a real gap."]}, "run_times": {"this_property": ["Our DFT code, r²SCAN single point, 2 runs (4 atoms): 4 s (108 k-points) and 31 s (2,048 k-points) on 4 vCPUs (AMD EPYC).", "Our DFT code, r²SCAN single point with band energies, 2 runs (4 atoms, 500 k-points): 13 s (bands at 3 k-points) and 22 s (bands at 213 k-points) on 4 vCPUs (AMD EPYC).", "Our DFT code, r²SCAN single point with band energies (4 atoms, 500 k-points, bands at 663 k-points): 14 s on 16 vCPUs (AMD EPYC).", "Our DFT code, HSE06 single point (4 atoms, 196 k-points): 37 s on 16 vCPUs (AMD EPYC).", "Our DFT code, HSE06 single point with band energies, 2 runs (4 atoms, 196 k-points, bands at 3 k-points): 47 to 57 s each on 16 vCPUs (AMD EPYC).", "Our DFT code, r²SCAN single point with band energies (4 atoms, 196 k-points, bands at 4 k-points): 4 s on 4 vCPUs (AMD EPYC).", "Our DFT code, r²SCAN DFPT permittivity and Born charges with their ground state (4 atoms, 64 k-points): 82 s on 4 vCPUs (AMD EPYC).", "Our DFT code, r²SCAN DFPT Γ-point phonons with their ground state (4 atoms, 64 k-points): 3.2 min on 4 vCPUs (AMD EPYC).", "pydefect, finite-size charge corrections, 10 runs: 2 to 5 s each on 4 vCPUs (AMD EPYC), summing to 27 s.", "Its runs, timed or not, include those on the perfect crystal, and the semilocal search for the defect's structures."]}}